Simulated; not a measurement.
{"formula": "CaCoNpO6", "space_group": "P-31c", "property": "band gap", "method": {"name": "HSE06, without phonons or spin–orbit coupling, but for the values that name the coupling", "program": "dft", "known_error": "In our three tests on gaps that end in an empty f level, HSE06 without spin–orbit coupling lay 0 to 1.1 eV above the measured optical gap."}, "notes": ["If this gap lies between the filled and the empty d levels of Co, HSE06 may overstate it, since in pyrite it sets such levels over 1 eV farther apart than GW does (Zhang and Jiang, 2021, Front. Chem. 9, 747972).", "The change that spin–orbit coupling makes to the gap is from HSE06 made self-consistent with it."], "values": {"band_gap_eV": 2.54, "gap_type": "direct", "valence_top_at": "Γ", "conduction_bottom_at": "Γ", "least_direct_gap_eV": 2.54, "band_gap_with_spin_orbit_eV": 2.21, "least_direct_gap_with_spin_orbit_eV": 2.21}, "structure": {"cell": {"a": 5.131, "c": 10.154}, "sites": [["Ca", "2b", 0, 0, 0], ["Co", "2c", "1/3", "2/3", 0.25], ["Np", "2d", "2/3", "1/3", 0.25], ["O", "12i", 0.0151, 0.3684, 0.1445]], "relaxed_in": "r²SCAN+U (U = 2.3 eV on Co)", "starting_structure": "a calculated one from the Alexandria database"}, "ground_state": {"method": "r²SCAN+U", "program": "dft", "energy_above_hull_meV_per_atom": 83, "band_gap_eV": 0.83, "band_gap_with_spin_orbit_eV": 0.59, "magnetic_order": "none"}, "run_times": {"this_property": ["HSE06 single point with band energies (18 atoms, 75 k-points, bands at 3 k-points): 1.9 min on 16 vCPUs (AMD EPYC).", "r²SCAN single point, 2 runs (18 atoms): 14 s (48 k-points) and 30 s (256 k-points) on 4 vCPUs (AMD EPYC).", "r²SCAN single point with band energies (18 atoms, 108 k-points, bands at 72 k-points): 8 s on 16 vCPUs (AMD EPYC).", "r²SCAN single point with band energies (18 atoms, 108 k-points, bands at 3 k-points): 17 s on 4 vCPUs (AMD EPYC).", "r²SCAN+SOC single point with band energies (18 atoms, 75 k-points, with a search for the band edges over many further k-points): 98 s on 16 vCPUs (AMD EPYC).", "HSE06+SOC single point (18 atoms, 75 k-points): 15 min on 16 vCPUs (AMD EPYC).", "Together these used 5.1 vCPU-hours."]}}